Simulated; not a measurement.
{"formula": "Mg2Ni(SeO3)2Cl2", "space_group": "C2/m", "property": "relaxed structure and formation energy", "method": {"name": "r²SCAN+U (U = 2.4 eV on Ni)", "program": "dft", "known_error": "On oxides and halides with a U in our tests, it missed measured formation enthalpies by 0.03 eV per atom and volumes by 1% on average. Its competing phases and elements may have used any of our builds. Put on one zero, their energies agreed within 0.13 meV per atom in nine of ten, but about one magnetic run in fifty ended in another state."}, "notes": ["A learned potential took the relaxation's first steps, and DFT finished it. No distortion of lower symmetry was looked for, except any that an order of spins or orbitals brings, so the crystal may be unstable against one.", "The hull is built from a list of measured and predicted phases of these elements, in the same method. Most of those were relaxed by a learned potential and then loosely by DFT, which in a few left the potential's cell as it was.", "The energies of the metals with a U, and of O₂, F₂ and Cl₂, each have a shift that is fitted to measured formation enthalpies.", "A label such as O1 counts that element's sites, in the structure's order.", "Our list of phases has no other structure of this formula, so none was compared.", "Its gap is called direct or indirect in the zone of the magnetic cell, which is twice as large as the crystal's primitive cell and folds its bands.", "In our tests on oxides of divalent Mn or Ni, the gap in r²SCAN with a U was mostly too narrow, by up to 1.8 eV.", "r²SCAN+U can choose the wrong magnetic order, or give one to a crystal that really has none."], "caution": "Some of these results are doubtful; see the notes after them.", "structure": {"cell": {"a": 9.324, "b": 6.471, "c": 7.181, "beta": 117.22}, "sites": [["Mg", "4i", 0.4671, 0, 0.2018], ["Ni", "2a", 0, 0, 0], ["Se", "4i", 0.1437, 0, 0.7279], ["Cl", "4i", 0.2906, 0, 0.3746], ["O", "4i", 0.3459, 0, 0.8759], ["O", "8j", 0.076, 0.1879, 0.8382]], "relaxed_in": "r²SCAN+U (U = 2.4 eV on Ni)", "before_relaxation": {"source": "a calculated one from the Open Quantum Materials Database", "space_group": "C2/m", "cell": {"a": 9.311, "b": 6.443, "c": 7.105, "beta": 116.79}, "sites": [["Mg", "4i", 0.468, 0, 0.2058], ["Ni", "2a", 0, 0, 0], ["Se", "4i", 0.1438, 0, 0.7224], ["Cl", "4i", 0.2931, 0, 0.3818], ["O", "4i", 0.3474, 0, 0.8748], ["O", "8j", 0.0734, 0.1894, 0.8356]]}}, "values": {"formation_energy_eV_per_atom": -1.627, "energy_above_hull_meV_per_atom": 59, "band_gap_eV": 3.2, "gap_is_direct": true, "least_direct_gap_eV": 3.2, "density_g_per_cm3": 3.73, "volume_Å3_per_atom": 14.82, "magnetic_order": "antiferromagnetic", "kind_of_order_is_decided_in_this_method": false, "net_moment_μB_per_formula_unit": 0.0, "dimensions_of_bonding": 3, "is_polar": false, "nearest_neighbours_Å": {"Se–O": 1.69, "Ni–O": 2.02, "Mg–O": 2.05, "Mg–Cl": 2.47}, "neighbours": {"Mg": "4 O (2 at 2.05, 1 at 2.06 and 1 at 2.08 Å) and 2 Cl at 2.47 and 2.84 Å [MgO₄Cl₂ octahedron, uneven bonds, angles 78 to 115°]", "Ni": "4 O at 2.02 Å and 2 Cl at 2.81 Å [NiO₄Cl₂ octahedron, angles 74 to 106°]", "Se": "3 O (1 at 1.69 and 2 at 1.72 Å) [SeO₃ trigonal pyramid]", "Cl": "2 Mg at 2.47 and 2.84 Å and 1 Ni at 2.81 Å", "O1": "1 Se at 1.69 Å and 2 Mg at 2.06 and 2.08 Å", "O2": "1 Se at 1.72 Å, 1 Ni at 2.02 Å and 1 Mg at 2.05 Å"}, "shortest_distances_of_other_pairs_Å": {"Ni–Se": 2.83, "Mg–Mg": 3.23, "Mg–Ni": 3.61}, "lowest_mixture_of_other_formulas": [{"formula": "MgSeO3", "space_group": "C2/c", "share_of_atoms": 0.769, "formation_energy_eV_per_atom": -1.879, "structure_is_by_analogy": true}, {"formula": "NiCl2", "space_group": "R-3m", "share_of_atoms": 0.231, "formation_energy_eV_per_atom": -1.044, "structure_is_from": "the Materials Project"}], "energy_above_that_mixture_meV_per_atom": 59}, "notes_on_the_results": {"notes": ["The lowest orders that were compared lie within 1 meV per magnetic atom of each other, so in this method the crystal would order only below about 10 K, if at all, unless other pairs of spins couple more strongly.", "Through its 2 Cl and 4 O, Mg shares edges with 2 Mg, and corners with 4 Ni and 4 Se. Through its 2 Cl and 4 O, Ni shares edges with 2 Se, and corners with 8 Mg. Through its 3 O, Se shares an edge with 1 Ni, and corners with 4 Mg.", "The formation energy is relative to hcp Mg, Ni's fitted energy, trigonal Se, Cl₂'s fitted energy and O₂'s fitted energy.", "The magnetic order is undecided, since the lowest states are too close to rank with confidence.", "The gap depends on the order: in r²SCAN+U and on the same k-points, another state, with a net moment of 2.0 μB per formula unit, has a gap that is 0.13 eV narrower.", "Occupations of the d shells' natural orbitals, out of 1 for each spin, with U = 2.4 eV on Ni: Ni, majority 1.00 × 3, 0.99 × 2 and minority 1.00 × 2, 0.99, 0.17, 0.09.", "The electrons with a U may settle in several states, and this is the lowest that a search found in this cell."]}, "run_times": {"relaxation_and_ground_state": ["The learned potential PET-OMat, first guess at the structure, which DFT may not use (13 atoms): 11 s on 4 vCPUs (Intel Xeon).", "r²SCAN+U single point, 16 runs: from 10 s (13 atoms, 36 k-points, light settings) to 63 s (13 atoms, 48 k-points, spin-polarised) on 4 vCPUs, summing to 6.7 min.", "r²SCAN+U single point, 5 runs (spin-polarised): from 6 s (26 atoms, 24 k-points, light settings) to 30 s (26 atoms, 120 k-points) on 16 vCPUs, summing to 82 s.", "r²SCAN+U search for the lowest filling of the orbitals, 2 runs (spin-polarised, light settings): 27 s (26 atoms, 9 k-points) and 65 s (13 atoms, 16 k-points) on 4 vCPUs (Intel Xeon).", "r²SCAN+U relaxation (13 atoms, 48 k-points, spin-polarised, 9 steps): 9 s on 16 vCPUs (AMD EPYC).", "r²SCAN+U single point with band energies, 2 runs (26 atoms, 120 k-points, spin-polarised): 38 s (bands at 20 k-points) and 60 s (bands at 73 k-points) on 16 vCPUs (Intel Xeon).", "Together these used 84 vCPU-minutes."]}}